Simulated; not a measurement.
{"formula": "NaLiCO3", "space_group": "P-6", "property": "refractive index and optical absorption", "method": {"name": "r²SCAN by independent particles, moved to HSE06's gap, without excitons, local fields, phonons or spin–orbit coupling", "program": "dft", "known_error": "In our tests on 54 crystals with direct gaps over 1.2 eV, it missed the refractive index measured below the gap by 3% on average, while Abbe numbers were about a quarter too high, and absorption near the edge was often only half the measured."}, "notes": ["Local fields, which are strong in a molecule or a molecular ion, would lower the index most along its bonds, and can halve the birefringence, though they hardly changed a carbonate's.", "The onsets share the error of HSE06's gap. In our tests on 19 crystals other than halides to which it gave over 6 eV, HSE06 missed the measured gap, mostly an edge of absorption, by 0.65 eV on average, and was usually too narrow.", "The remaining notes are on the crystal's structure and ground state.", "The gap in r²SCAN is typically 20 to 30% too narrow, by our tests."], "structure": {"cell": {"a": 14.302, "c": 3.28}, "sites": [["Na", "3j", 0.077, 0.2175, 0], ["Na", "3j", 0.1077, 0.5358, 0], ["Na", "3j", 0.4526, 0.2127, 0], ["Li", "3k", 0.2093, 0.7685, 0.5], ["Li", "3k", 0.2275, 0.1413, 0.5], ["Li", "3k", 0.5126, 0.414, 0.5], ["C", "1b", 0, 0, 0.5], ["C", "1d", "1/3", "2/3", 0.5], ["C", "1f", "2/3", "1/3", 0.5], ["C", "3j", 0.0151, 0.6804, 0], ["C", "3k", 0.3421, 0.0119, 0.5], ["O", "3j", 0.1165, 0.7107, 0], ["O", "3j", 0.2493, 0.233, 0], ["O", "3j", 0.4213, 0.3659, 0], ["O", "3k", 0.0813, 0.3376, 0.5], ["O", "3k", 0.0938, 0.0081, 0.5], ["O", "3k", 0.2403, 0.5799, 0.5], ["O", "3k", 0.3351, 0.0983, 0.5], ["O", "3k", 0.4355, 0.019, 0.5], ["O", "3k", 0.5722, 0.3232, 0.5]], "relaxed_in": "r²SCAN", "starting_structure": "a calculated one from the Materials Project"}, "values": {"refractive_index_at_long_wavelengths": 1.52, "electronic_permittivity": 2.3, "refractive_index_at_589_nm": 1.53, "refractive_index_at_589_nm_by_polarisation": {"across c": 1.58, "along c": 1.42}, "birefringence_at_long_wavelengths": 0.153, "birefringence_at_589_nm": 0.16, "abbe_number": 67, "onset_of_direct_absorption_at_1_per_μm_eV": 7.35, "onset_above_band_gap_eV": 0.81, "onset_of_direct_absorption_at_10_per_μm_eV": 8.39, "direct_absorption_at_589_nm_per_μm": 0, "efficiency_of_an_ideal_solar_cell_0.5_μm_thick_by_direct_absorption_percent": 0.0}, "measured": ["Measured on LiNaCO3 (triclinic): size of the birefringence 0.126 (single crystal, approximate)."], "ground_state": {"method": "r²SCAN", "program": "dft", "energy_above_hull_meV_per_atom": 0, "magnetic_order": "none"}, "notes_on_the_results": {"notes": ["Every transition is moved up by 1.27 eV, which makes the least direct gap 6.58 eV, as in HSE06. The band gap in HSE06 is 6.54 eV, and without phonons nothing is absorbed between the two.", "The transition across r²SCAN's least direct gap, at Γ, is forbidden or nearly so: its Kane energy 2|p|²/m is under 0.01 eV. The first transition at that point whose mean Kane energy is 1 eV or more lies 1.56 eV higher.", "Direct absorption that is under 1 per μm, but can still matter in a thick piece, begins at the least direct gap of 6.58 eV.", "Some polarisation reaches 1 per μm at 7.32 eV, and at 8.08 eV all of them do, a spread of 0.76 eV. By axis, it is first reached at 7.32 eV across c and 8.08 eV along c.", "Up to 14 eV, the mean ε₂, smoothed by 0.1 eV, has peaks of 8.0 at 9.4 eV and 1.7 at 12.8 eV."]}, "run_times": {"this_property": ["HSE06 single point with band energies (54 atoms, 24 k-points, bands at 2 k-points): 61 s on 32 vCPUs (AMD EPYC).", "r²SCAN single point with independent-particle optics (54 atoms, 36 k-points, 290 bands, k·p interpolation between the k-points): 53 s on 16 vCPUs (AMD EPYC).", "r²SCAN single point with independent-particle optics (54 atoms, 36 k-points, 1 k-point for the optics, 91 empty bands): 27 s on 16 vCPUs (AMD EPYC).", "Together these used 54 vCPU-minutes."]}}